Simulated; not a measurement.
{"formula": "Cu2SnS3", "space_group": "Cc", "property": "the optical frequencies, with the atoms that move in each", "method": {"name": "lattice dynamics at Γ, starting from the crystal as relaxed in OFR2", "program": "VASP 6.6.1", "run_in": "OFR2", "as_run": ["VASP calculated the vibrations at Γ from displacements in OFR2, for the relaxed crystal."], "in_general": "The harmonic frequencies at the zone centre of the primitive cell are calculated in the ground state's own method and magnetic order, for a metal or an insulator. They leave out the longitudinal shift, anharmonicity and the rest of the zone, so they can't show that a crystal is stable. Against 15 or more crystals' measurements, r²SCAN's and HSE06's highest frequency was typically 2 or 3% off, more if soft. Our DFT code gives the force constants, or VASP the forces on displaced atoms, from which our own scripts take them. The scripts impose the crystal's symmetry and the acoustic sum rule, and find the modes."}, "notes": ["VASP calculated the vibrations at Γ from displacements in OFR2, for the relaxed crystal."], "values": {"lowest_optical_vibration_at_Γ_in_cm⁻¹": 54, "highest_vibration_at_Γ_without_the_longitudinal_shift_in_cm⁻¹": 347}, "structure": {"cell": {"a": 6.611, "b": 11.45, "c": 6.638, "beta": 109.65}, "sites": [["Cu", "4a", 0, 0.0813, 0], ["Cu", "4a", 0.01, 0.2485, 0.4992], ["Sn", "4a", 0.0214, 0.4068, 0.0173], ["S", "4a", 0.3697, 0.0914, 0.1155], ["S", "4a", 0.375, 0.2624, 0.6362], ["S", "4a", 0.4094, 0.4151, 0.1365]], "relaxed_in": "OFR2", "starting_structure": "a measured one from the Crystallography Open Database"}, "notes_on_the_results": {"notes": ["Optical vibrations at Γ in cm⁻¹, each with the element that has the largest share of its kinetic energy: 54 (48% Cu), 56 (49% Cu), 63 (75% Cu), 71 (61% Cu), 74 (47% Cu), 78 (61% Cu), 86 (60% Cu), 88 (60% Cu), 91 (53% Cu), 92 (51% Cu), 133 (74% Cu), 135 (50% Cu), 146 (83% Cu), 148 (90% Cu), 149 (82% Cu), 236 (78% S), 237 (79% S), 243 (73% S), 253 (78% S), 257 (80% S), 271 (94% S), 274 (84% S), 279 (92% S), 281 (94% S), 284 (83% S), 285 (94% S), 290 (88% S), 294 (87% S), 307 (97% S), 325 (86% S), 328 (88% S), 343 (81% S), 347 (81% S).", "Each element's frequency in cm⁻¹, if one of its atoms moved in every primitive cell, all in step, with the other atoms held, as a root mean square over sites and directions: Cu 132, Sn 158 and S 267. The root mean square of all the frequencies at Γ, with the three acoustic ones as zero, is 214 cm⁻¹."]}, "run_times": {"this_calculation": ["VASP, OFR2 forces in one displaced cell for Γ phonons, 36 runs (12 atoms, 448 k-points): 13 to 44 min each on 16 vCPUs, summing to 15 h."]}}